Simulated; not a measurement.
{"formula": "MnPd6Pt5", "space_group": "Cmmm", "property": "Bader charges", "method": {"name": "r²SCAN, with Bader's analysis of the density", "program": "our DFT code", "known_error": "In our tests on over 100 crystals, our DFT code's and VASP's mean charges of an element differed by 0.01 e in the median, and by about 0.3 e at most, in perchlorates, where our DFT code's match a calculation with all the electrons."}, "notes": ["Sites are numbered by element in the order of the structure's list, and are given only where an element's atoms differ by 0.05 e or more.", "A Bader charge is not an oxidation state: in a salt it's usually smaller, and in an alloy it also counts how the atoms share the space.", "Our own script averages the atoms' charges, and gives any maximum of the density on a bond between two like atoms of a non-metal or metalloid to those atoms.", "Electrons between the atoms, as in an electride, count as an atom's unless the density has a maximum there.", "The values leave out spin–orbit coupling.", "The remaining notes are on the crystal's structure and ground state.", "r²SCAN can give a metal moments that are too large, or that the real one lacks, and can choose the wrong order."], "caution": "The crystal's structure or ground state is in some doubt; see the notes after the results.", "structure": {"cell": {"a": 3.92, "b": 11.733, "c": 7.831}, "sites": [["Mn", "2a", 0, 0, 0], ["Pd", "4l", 0, 0.5, 0.2452], ["Pd", "8n", 0, 0.1666, 0.2465], ["Pt", "2d", 0, 0, 0.5], ["Pt", "4i", 0, 0.3368, 0], ["Pt", "4j", 0, 0.3356, 0.5]], "relaxed_in": "r²SCAN", "starting_structure": "a calculated one from the Alexandria database"}, "values": {"mean_charges_e": {"Mn": 1.04, "Pd": 0.02, "Pt": -0.24}, "charges_of_unlike_sites_e": {"Pd1": -0.01, "Pd2": 0.04, "Pt1": -0.15, "Pt2": -0.35, "Pt3": -0.17}, "mean_basin_volumes_Å3": {"Mn": 10.1, "Pd": 14.4, "Pt": 16.7}}, "ground_state": {"method": "r²SCAN", "program": "our DFT code", "energy_above_hull_meV_per_atom": 26, "magnetic_order": "antiferromagnetic", "kind_of_order_is_decided_in_this_method": false}, "notes_on_the_results": {"notes": ["The remaining notes are on the crystal's structure and ground state.", "The magnetic order is undecided, since the lowest states are too close to rank with confidence."]}, "run_times": {"this_property": ["Our DFT code, r²SCAN single point with Bader charges (24 atoms, 300 k-points, spin-polarised): 71 s on 16 vCPUs (AMD EPYC)."]}}